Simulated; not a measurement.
{"formula": "AgCd2GaS4", "space_group": "Pmn2_1", "property": "an insulator's band gap by Slater's half-occupation idea, a semilocal stand-in for GW", "method": {"name": "the DFT-1/2 method, starting from the crystal as relaxed in r²SCAN", "program": "VASP 6.6.1; Quantum ESPRESSO 7.5 for the free atoms' tabulated potentials", "run_in": "PBEsol-1/2", "in_general": "Ferreira, Marques and Teles's method (2008) adds to PBEsol the change in an atom's potential on losing half an electron, cut off to give the widest gap. It is self-consistent, without spin–orbit coupling. Against Tran and Blaha's measured gaps (2017), ours average 0.3 eV too wide for 32 semiconductors (at worst 1.0), and too narrow for five wide-gap oxides (0.5), seven wide-gap halides (1.0), and copper(I) oxide and halides (0.9). Quantum ESPRESSO's atomic code gives that change in the potential, and VASP the levels. Our own scripts trim the change, add it to the PAW data, choose the shells and radii, and find the band edges.", "caveats": ["Its base functional and its rule for d shells were kept here partly because the alternatives overshot measured gaps further, and this crystal may have been among those compared."]}, "values": {"band_gap_in_PBEsol-1/2_in_eV": 2.55, "excess_of_the_least_direct_gap_over_the_band_gap_in_PBEsol-1/2_in_eV": 0}, "structure": {"cell": {"a": 8.178, "b": 6.926, "c": 6.631}, "sites": [["Ag", "2a", 0, 0.1596, 0], ["Cd", "4b", 0.2472, 0.3239, 0.496], ["Ga", "2a", 0, 0.8228, 0.4998], ["S", "2a", 0, 0.1338, 0.6146], ["S", "2a", 0, 0.8201, 0.1557], ["S", "4b", 0.2324, 0.6749, 0.6125]], "relaxed_in": "r²SCAN", "starting_structure": "a measured one from the Crystallography Open Database"}, "notes_on_the_results": {"notes": ["Band gap in PBEsol-1/2, by VASP, on the structure that r²SCAN gave: 2.55 eV, direct, at Γ.", "In plain PBEsol, the valence top's projection on the atoms' orbitals is 62% S p and 26% Ag d. Half an electron was taken from each of S 3p and Ag 4d.", "The radii were scanned on a coarser k-mesh, where plain PBEsol gives a gap of 0.99 eV. Each shell was scanned with the other kept shells corrected. With S 3p's potential cut off at 1.61, 1.88 and 2.20 Å, the gap is 2.35, 2.54 and 2.36 eV, against 1.21 without it, so 1.89 Å was taken, at the peak of a curve through those. With Ag 4d's potential cut off at 1.19, 1.39 and 1.62 Å, the gap is 2.51, 2.54 and 2.51 eV, against 1.91 without it, so 1.39 Å was taken.", "With the correction, the projection is 62% S p and 24% Ag d at the valence top, and 39% S s, 33% Cd s and 19% Ga s at the conduction bottom.", "Band gap in r²SCAN itself, by our DFT code in the ground state: 1.59 eV, direct, at Γ."]}, "run_times": {"this_calculation": ["VASP, PBEsol-1/2 ground state and band-edge search, with the coarser runs that choose the correction (16 atoms, 36 k-points): 12 min on 16 vCPUs (AMD EPYC)."]}}